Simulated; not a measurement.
{"formula": "Cs2KSmCl6", "space_group": "Fm-3m", "property": "band gap", "method": {"name": "HSE06, without phonons or spin–orbit coupling", "program": "our DFT code"}, "notes": ["Real 4f levels can lie within the gap, and absorb light below it.", "The remaining notes are on the crystal's structure and ground state.", "A real form can lie above another if it is made at high pressure or temperature. DFT can also misrank two forms, as r²SCAN puts rutile above anatase, and hcp Co above bcc.", "Sm is calculated as trivalent, with its 4f electrons held in the core, so their moment and levels are left out. Its PAW file is pslibrary's, regenerated with an added f projector that was set by agreement with VASP.", "Sm's empty 4f level may really lie below the conduction band, and narrow the gap."], "structure": {"cell": {"a": 11.189}, "sites": [["Cs", "8c", 0.25, 0.25, 0.25], ["K", "4a", 0, 0, 0], ["Sm", "4b", 0.5, 0.5, 0.5], ["Cl", "24e", 0.2613, 0, 0]], "relaxed_in": "r²SCAN+rVV10", "starting_structure": "a calculated one from the Materials Project"}, "values": {"band_gap_eV": 6.54, "gap_type": "direct", "valence_top_at": "Γ", "conduction_bottom_at": "Γ", "least_direct_gap_eV": 6.54}, "ground_state": {"method": "r²SCAN+rVV10", "program": "our DFT code", "energy_above_hull_meV_per_atom": 24, "band_gap_eV": 5.67, "magnetic_order_without_4f_moments": "none"}, "notes_on_the_results": {"notes": ["The remaining notes are on the crystal's structure and ground state.", "Another structure of this formula, one from Alexandria in space group P2_1/c, lies 15 meV per atom below the crystal."], "on_the_method": {"known_error": "In our tests on 19 halides to which it gave over 6 eV, HSE06 was 2 eV narrower than the measured gap on average."}}, "run_times": {"this_property": ["Our DFT code, HSE06 single point with band energies (10 atoms, 16 k-points, bands at 2 k-points): 31 s on 16 vCPUs (AMD EPYC)."]}}